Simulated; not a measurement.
{"formula": "HgCd4F10", "space_group": "R-3m", "property": "effective masses", "method": {"name": "r²SCAN without spin–orbit coupling or phonons, as the bare bands' conductivity masses, averaged over each edge's carriers at 300 K", "program": "The DFT code and BoltzTraP2 26.3.1", "known_error": "We have no test on bands as narrow as its holes', whose masses depend strongly on the functional, and whose real carriers often hop as small polarons, while in our tests the electrons' masses of 12 semiconductors were 8% off HSE06's."}, "notes": ["A carrier's mass is the harmonic mean over directions.", "The distance to the next band is the least at one k-point, among the states within 0.1 eV of the edge.", "Spin–orbit coupling on its heavy atoms can change the masses markedly.", "Values are capped at 50 mₑ. A heavier mass is only rough, and the interpolation's noise can make it far too light.", "The remaining notes are on the crystal's structure and ground state.", "The gap of a halide in r²SCAN is typically 25 to 35% too narrow, by our tests.", "With spin–orbit coupling a gap in r²SCAN is usually too narrow, so it needn't be nearer the real one than the gap without."], "values": {"electron_mass_mₑ": 0.59, "electron_masses_by_direction_mₑ": {"in the ab plane": 0.45, "along c": 1.5}, "electron_density_of_states_mass_mₑ": 0.61, "effective_density_of_conduction_states_at_300_K_per_cm3": 1.2e+19, "conduction_bottom_at": "Γ", "distance_to_the_next_conduction_band_eV": 1.13, "hole_mass_mₑ": 4.4, "hole_masses_by_direction_mₑ": {"in the ab plane": 2.9, "along c": "over 50"}, "hole_density_of_states_mass_mₑ": 6.1, "effective_density_of_valence_states_at_300_K_per_cm3": 3.8e+20, "valence_top_at": "Γ", "distance_to_the_next_valence_band_eV": 0.0}, "structure": {"cell": {"a": 3.831, "c": 47.008}, "sites": [["Hg", "3a", 0, 0, 0], ["Cd", "6c", 0, 0, 0.1995], ["Cd", "6c", 0, 0, 0.4014], ["F", "6c", 0, 0, 0.0519], ["F", "6c", 0, 0, 0.1501], ["F", "6c", 0, 0, 0.2489], ["F", "6c", 0, 0, 0.3516], ["F", "6c", 0, 0, 0.4508]], "relaxed_in": "r²SCAN", "starting_structure": "a calculated one from the Alexandria database"}, "ground_state": {"method": "r²SCAN", "program": "dft", "energy_above_hull_meV_per_atom": 2, "magnetic_order": "none"}, "notes_on_the_results": {"notes": ["Holes, whose edge lies at Γ: 2.94 mₑ in the ab plane and over 12000 along c, with a harmonic mean of 4.42. Their density-of-states mass, with all bands and valleys, is 6.08 mₑ. Two bands meet at the edge, to within 5 meV."]}, "run_times": {"this_property": ["r²SCAN single point with band energies, 3 runs (15 atoms, 49 k-points): from 3 s (bands at 1 k-point) to 7 s (bands at 66 k-points) on 4 vCPUs (AMD EPYC), summing to 16 s.", "r²SCAN single point with band energies, 3 runs (15 atoms, 49 k-points): from 7 s (bands at 95 k-points) to 13 s (bands at 320 k-points) on 16 vCPUs, summing to 31 s.", "BoltzTraP2, band interpolation and Boltzmann transport (15 atoms, 6 bands, 174 irreducible k-points): 6 s on 4 vCPUs (AMD EPYC).", "Together these used 9.7 vCPU-minutes."]}}